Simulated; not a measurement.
{"formula": "KAl2Br7", "space_group": "P2_1/c", "property": "lattice thermal conductivity", "of": {"temperature_K": 300}, "method": {"name": "the phonons' Boltzmann equation with three-phonon, four-phonon and isotope scattering, and wave-like tunnelling between branches, on forces from r²SCAN+rVV10", "program": "The DFT code, phono3py 4.13 and FourPhonon 1.3, with our own scripts for the force constants", "known_error": "In our tests near 300 K, some in PBEsol, crystals that were too anharmonic for this method or had imaginary modes came out at 0.3 to 4 times the measured value."}, "notes": ["An element's sites are numbered in the order in which the structure lists them.", "Wavevectors q are in the reciprocal axes of the conventional cell.", "The remaining notes are on the crystal's structure and ground state.", "The gap of a halide in r²SCAN+rVV10 is typically 25 to 35% too narrow, by our tests."], "caution": "Some of these results are doubtful; see the notes after them.", "structure": {"cell": {"a": 10.467, "b": 10.592, "c": 14.295, "beta": 123.27}, "sites": [["K", "4e", 0.1076, 0.1097, 0.3768], ["Al", "4e", 0.172, 0.7135, 0.4562], ["Al", "4e", 0.3951, 0.2083, 0.7938], ["Br", "4e", 0.0337, 0.0811, 0.1225], ["Br", "4e", 0.158, 0.6267, 0.0588], ["Br", "4e", 0.2138, 0.7114, 0.8257], ["Br", "4e", 0.2054, 0.0992, 0.7937], ["Br", "4e", 0.3764, 0.2194, 0.6276], ["Br", "4e", 0.38, 0.5769, 0.5873], ["Br", "4e", 0.4371, 0.1023, 0.3812]], "relaxed_in": "r²SCAN+rVV10", "starting_structure": "a measured one from the Crystallography Open Database"}, "values": {"conductivity_W_per_m_K": null}, "ground_state": {"method": "r²SCAN+rVV10", "program": "dft", "energy_above_hull_meV_per_atom": 11, "magnetic_order": "none"}, "notes_on_the_results": {"notes": ["The conductivity isn't settled, since at 300 K the calculated widths of its phonons are on average 11.5% of their frequencies, and we trust this perturbation theory only up to 8%. Without four-phonon scattering, whose calculated rates are unsure once they are so high, the mean width would be 7.3%. The fitted force constants give no imaginary phonon.", "The solution itself came to 0.23 W/(m K), as a mean over directions. That and the figures below may be far off, and count as no values. In our tests, crystals that were too anharmonic mostly came out at 0.4 to 0.9 times their measured conductivities, but CuI at 4 times. The force constants were fitted to the forces in 70 randomly displaced supercells, with Born charges found by perturbation theory with r²SCAN.", "By direction, the solution came to 0.24 W/(m K) along a, 0.17 along b and 0.22 along c, and its principal values are 0.17, 0.21 and 0.30. The lowest lies along b.", "The heat capacity is 1.17 MJ/(m³ K). In displacements as large as classical thermal motion's, the cubic forces are 21% of the harmonic ones. The strongest bonds set that figure, which says little of a loosely held atom. Over all the modes, most of which carry little heat, the phonons' widths are on average 11.5% of their frequencies, and would be 7.3% without four-phonon scattering. Four-phonon collisions make 28% of the scattering of those that carry the heat.", "Half of the heat is carried by phonons below 18 cm⁻¹, and nine tenths below 297, in a spectrum that reaches 458 and whose widest gap runs from 209 to 285. Half is carried by free paths of over 2.4 nm, in modes that hold 0.72% of the heat capacity. Half is carried by phonons that are faster than 1.1 km/s, and half by those that live longer than 2.2 ps. These medians follow whichever modes still carry the heat, so more scattering can raise them.", "By frequency, in steps of 50 cm⁻¹ from zero, the shares of the heat are 74, 7, 3, 0, 0, 7 and 4%, with 5% above 350. By branch, counted from the lowest at each wavevector, the first 6 carry 18, 19, 17, 4, 1 and 1%, and the other 114 together 40%.", "These are the 8 modes with the largest shares of the heat on this mesh of 125 wavevectors, each with its number of equivalent wavevectors, its frequency, speed and lifetime, and their joint share: branch 3 at q = (0, 0, 1/5), ×2, 14 cm⁻¹, 2.5 km/s, 8.6 ps, 5.8%; branch 3 at q = (0, 1/5, 0), ×2, 14 cm⁻¹, 2.0 km/s, 7.2 ps, 3.8%; branch 2 at q = (0, 1/5, 1/5), ×4, 11 cm⁻¹, 1.4 km/s, 8.4 ps, 3.3%; branch 3 at q = (1/5, 0, −1/5), ×2, 14 cm⁻¹, 2.1 km/s, 5.4 ps, 3.2%; branch 2 at q = (1/5, 1/5, 0), ×4, 14 cm⁻¹, 1.4 km/s, 5.4 ps, 2.2%; branch 2 at q = (0, 1/5, 0), ×2, 8 cm⁻¹, 1.2 km/s, 10 ps, 2.1%; branch 2 at q = (1/5, 1/5, −1/5), ×4, 12 cm⁻¹, 1.3 km/s, 5.4 ps, 2.0%; branch 2 at q = (0, 0, 1/5), ×2, 7 cm⁻¹, 1.2 km/s, 13 ps, 2.0%. The modes nearest Γ also stand for the longer waves that the mesh misses, so their shares, and those of the lowest frequencies, depend on the mesh. The four-phonon rates are sampled at random, so the lifetime and share of a mode that is scattered mostly that way can be far off.", "It would be 17% higher without four-phonon scattering, the same with one isotope of each element, and the same by relaxation times. Tunnelling between modes gives 68% of it, or 0.15 W/(m K), which is left out of the shares of the heat above. Our own correction for the longest sound waves, which phono3py's mesh samples poorly, gives 5% of the conductivity. In grains of 100 nm, whose walls scatter every phonon, it is 0.22 W/(m K), or 96% as much. That includes 0.15 W/(m K) of tunnelling, which was calculated again with the walls' scattering added to the modes' widths. Of the heat in those grains, tunnelling aside, half is carried below 19 cm⁻¹ and nine tenths below 298, and the lowest three branches carry 51%. With tunnelling, the conductivity within such a grain is 0.24 W/(m K) along a, 0.17 along b and 0.21 along c. Tunnelling isn't calculated again for the mean values without four-phonon scattering and with one isotope of each element, but is held at 0.15 W/(m K).", "By the fitted force constants, the lowest optical mode at Γ is 18 cm⁻¹, with 91% of its kinetic energy on Br (39% on Br6 and 12% on Br2); and the lowest mode of the waves that double the cell, at q = (0, 0, 1/2), is 13 cm⁻¹, with 87% of its kinetic energy on Br (18% on Br1 and 15% on Br2). Under 40 cm⁻¹ the fit can be off by tens of cm⁻¹, and can hide a weak instability. A mode can be low because its atoms are heavy, so these shares needn't show which atom is held most loosely.", "At 300 K its phonons are strongly damped. Heat then also shifts their frequencies, which is left out, and can change the value by a third or more.", "A separate calculation of its harmonic spectrum, by frozen waves, found no imaginary mode at its own wavevectors."]}, "run_times": {"this_property": ["Drawing of randomly displaced supercells: 3 s on 4 vCPUs (AMD EPYC).", "r²SCAN+rVV10 single point, 74 runs: from 16 s (120 atoms, 1 k-point) to 2.6 min (200 atoms, 4 k-points) on 16 vCPUs, summing to 56 min.", "r²SCAN DFPT permittivity and Born charges with their ground state (40 atoms, 12 k-points, further k-points of its own for the field's response): 84 s on 16 vCPUs (Intel Xeon).", "phono3py and FourPhonon, phonon Boltzmann transport with three-phonon scattering and randomly sampled four-phonon processes, after a fit of force constants to given forces (40 atoms, 125 three-phonon q-points): 16 min on 16 vCPUs (AMD EPYC).", "Together these used 20 vCPU-hours."]}}